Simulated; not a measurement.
{"formula": "ZnP2S6", "space_group": "C2/c", "property": "point defect", "of": {"defect": "F on S's site", "site": ["S", "8f", 0.1067, 0.0864, 0.5923]}, "method": {"name": "DD-RSH-CAM supercell at one k-point, with the atoms held where r²SCAN left them after a search in PBEsol, and corrected for its size", "program": "VASP 6.6.1, with our DFT code for the band gap and the permittivities, and pydefect 0.10.1 for the correction", "known_error": "Seventeen donors' levels were 0.19 eV from measured ones on average, but the six deeper than 0.1 eV were 0.4 off and the worst 1.7."}, "notes": ["Only the nearest neighbours are listed, so longer bonds may be left out.", "The remaining notes are on the crystal's structure and ground state.", "The gap in r²SCAN is typically 20 to 30% too narrow, by our tests."], "caution": "Some of these results are doubtful; see the notes after them.", "structure": {"cell": {"a": 12.508, "b": 12.54, "c": 5.671, "beta": 116.63}, "sites": [["Zn", "4e", 0, 0.2132, 0.25], ["P", "8f", 0.219, 0.4152, 0.3005], ["S", "8f", 0.1067, 0.0864, 0.5923], ["S", "8f", 0.1299, 0.2854, 0.1034], ["S", "8f", 0.1515, 0.44, 0.5793]], "relaxed_in": "r²SCAN", "starting_structure": "a calculated one from the Alexandria database"}, "values": {"host_band_gap_eV": 3.6, "stable_charges": [1, -1], "transition_levels": [{"charges": "+1/-1", "above_valence_band_eV": 2.25, "below_conduction_band_eV": 1.35}]}, "ground_state": {"method": "r²SCAN", "program": "our DFT code", "energy_above_hull_meV_per_atom": 45, "magnetic_order": "none"}, "notes_on_the_results": {"notes": ["Charges from +1 to −1 were calculated, in a supercell of 54 atoms whose images lie 11.2 Å apart. There, at one mean-value k-point, away from Γ, VASP relaxed 13 defect structures with PBEsol, and then, with r²SCAN, the best at each charge that the defect held. A relaxation stops, often at its first step in the second functional, once it is predicted to gain under 4 meV more in the first or 8 meV in the second, and that gain is counted. One that runs out of steps may have up to 50 meV left. The size correction (after Kumagai and Oba) uses a static permittivity of 7.5 to 10.8 by axis. Of three sites it is on the one that is lowest at a charge of +1, by 0.11 and 0.40 eV in PBEsol. Its other charges were started only there, and on another site its levels may differ.", "VASP then ran DD-RSH-CAM on three of the defect's structures and on the perfect cell, with the atoms held. Those are the states that were stable in r²SCAN or might become so, and the hybrid hasn't tested any other charge. The valence-band top is the perfect cell's highest level, moved by r²SCAN's step from its k-point to the true top, and the gap of 3.6 eV is DD-RSH-CAM's by our DFT code. DD-RSH-CAM's share of exact exchange falls from 100% at short range to 18% at long range, which is the inverse of the crystal's electronic permittivity, and is half way between at 0.4 Å.", "As the Fermi level rises through the gap, the defect's charge goes from +1 to −1. (+1/−1) lies 2.25 eV above the valence-band top and 1.35 eV below the conduction-band bottom. It takes more than one electron at once (negative U), and there the charge 0 lies 0.25 eV higher.", "Counting from the valence-band top, the study from r²SCAN's energies, in HSE06's gap of 3.0 eV, has (+1/−1) at 1.80 eV. That puts (+1/−1) 1.25 eV below HSE06's conduction-band bottom.", "At a charge of +1, it has 1 P at 1.57 Å, where S had 1 P at 1.98 Å and 1 Zn at 2.40 Å (of which 1 Zn is now 3.61 Å away), and lies 0.7 Å off the site, and one Zn atom has moved 0.9 Å away from the defect's site. At a charge of −1, it has 1 Zn at 1.87 Å, where S had 1 P at 1.98 Å and 1 Zn at 2.40 Å (of which 1 P is now 2.68 Å away), and lies 1.0 Å off the site.", "At a charge of 0, DD-RSH-CAM leaves a force of 1.5 eV/Å, net of any in the perfect cell, on an atom of a localised state that misses being stable by 0.25 eV, so that state might gain up to some tenths of an eV by relaxing."]}, "run_times": {"this_property": ["Our DFT code, r²SCAN DFPT permittivity and Born charges with their ground state (18 atoms, 45 k-points, further k-points of its own for the field's response): 20 s on 16 vCPUs (AMD EPYC).", "Our DFT code, RPA@r²SCAN dielectric matrix at one q-point with its ground state (18 atoms, 2 k-points, 1,659 empty bands, 150 eV screening cutoff): 56 s on 16 vCPUs (Intel Xeon).", "Our DFT code, DD-RSH-CAM single point (18 atoms, 24 k-points): 2.6 min on 16 vCPUs (Intel Xeon).", "Our DFT code, DD-RSH-CAM's screened stand-in single point with band energies (18 atoms, 24 k-points, bands at 3 k-points): 3.3 min on 16 vCPUs (Intel Xeon).", "Our DFT code, r²SCAN single point (18 atoms, 24 k-points): 16 s on 4 vCPUs (Intel Xeon).", "Our DFT code, HSE06 single point with band energies (18 atoms, 24 k-points, bands at 3 k-points): 69 s on 16 vCPUs (AMD EPYC).", "Our DFT code, r²SCAN single point with band energies (18 atoms, 45 k-points, bands at 4 k-points): 18 s on 4 vCPUs (Intel Xeon).", "Our DFT code, r²SCAN DFPT Γ-point phonons, permittivity and Born charges with their ground state (18 atoms, 45 k-points, further k-points of its own for the field's response): 35 s on 16 vCPUs (AMD EPYC).", "pydefect, finite-size charge corrections, 14 runs: 1 to 3 s each on 4 vCPUs (AMD EPYC), summing to 29 s.", "Its runs, timed or not, include those on the perfect crystal, and the semilocal search for the defect's structures."]}}